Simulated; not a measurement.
{"formula": "NaClF6", "space_group": "C2/m", "property": "relaxed structure and formation energy", "method": {"name": "r²SCAN+rVV10", "program": "dft", "known_error": "On layered crystals in our tests, it missed measured formation enthalpies by 0.08 eV per atom and volumes by 1.9% on average; but in 131 F-rich crystals, r²SCAN+rVV10, mostly without a U, made every volume smaller than the measured one, by 6% on average. Its competing phases and elements may have used any of our builds. Put on one zero, their energies agreed within 0.13 meV per atom in nine of ten, but about one magnetic run in fifty ended in another state."}, "notes": ["A learned potential took the relaxation's first steps, and DFT finished it. No distortion of lower symmetry was looked for, except any that an order of spins or orbitals brings, so the crystal may be unstable against one.", "The hull is built from a list of measured and predicted phases of these elements, in the same method. Most of those were relaxed by a learned potential and then loosely by DFT, which in a few left the potential's cell as it was.", "A label such as F1 counts that element's sites, in the structure's order.", "The formation energy is relative to bcc Na, Cl₂ molecules and F₂ molecules.", "Our list of phases has no other structure of this formula, so none was compared.", "The gap of a halide in r²SCAN+rVV10 is typically 25 to 35% too narrow, by our tests."], "values": {"formation_energy_eV_per_atom": -1.236, "energy_above_hull_meV_per_atom": 52, "cohesive_energy_eV_per_atom": 2.21, "band_gap_eV": 3.21, "gap_is_direct": false, "least_direct_gap_eV": 3.25, "density_g_per_cm3": 2.84, "volume_Å3_per_atom": 12.6, "magnetic_order": "none", "dimensions_of_bonding": 2, "is_polar": false, "nearest_neighbours_Å": {"Cl–F": 1.78, "Na–F": 2.3}, "neighbours": {"Na": "6 F (2 at 2.30 and 4 at 2.42 Å) [6 more F at 3.08 to 3.10 Å]", "Cl": "6 F (2 at 1.78 and 4 at 1.80 Å)", "F1": "1 Cl at 1.78 Å and 1 Na at 2.30 Å", "F2": "1 Cl at 1.80 Å and 1 Na at 2.42 Å"}, "lowest_mixture_of_other_formulas": [{"formula": "ClF5", "space_group": "Cmc2_1", "share_of_atoms": 0.75, "formation_energy_eV_per_atom": -0.723, "structure_is_from": "the Materials Project"}, {"formula": "NaF", "space_group": "Fm-3m", "share_of_atoms": 0.25, "formation_energy_eV_per_atom": -2.981, "structure_is_from": "the Materials Project"}], "energy_above_that_mixture_meV_per_atom": 52}, "structure": {"cell": {"a": 5.562, "b": 7.825, "c": 4.739, "beta": 102.2}, "sites": [["Na", "2a", 0, 0, 0], ["Cl", "2d", 0, 0.5, 0.5], ["F", "4i", 0.2348, 0, 0.6538], ["F", "8j", 0.1449, 0.3404, 0.753]], "relaxed_in": "r²SCAN+rVV10", "before_relaxation": {"source": "a calculated one from the Alexandria database", "space_group": "C2/m", "cell": {"a": 5.661, "b": 8.178, "c": 4.922, "beta": 102.42}, "sites": [["Na", "2a", 0, 0, 0], ["Cl", "2d", 0, 0.5, 0.5], ["F", "4i", 0.2441, 0, 0.6631], ["F", "8j", 0.151, 0.3456, 0.7422]]}}, "notes_on_the_results": {"notes": ["Through its 6 F, Na shares edges with 2 Cl, and corners with 2 Cl. Through its 6 F, Cl shares edges with 2 Na, and corners with 2 Na.", "The strongest bonds, judged by their lengths, form layers, and the shortest contact between those is F–F at 2.77 Å.", "No moments survive from a start with parallel spins.", "The band gap is indirect, from a point near k = (0.65, 0, 0.2) to the zone-boundary point k = (0, 0, 0.5). The least direct gap lies at a point near k = (0.56, 0, 0.24). Here k is in the reciprocal axes of the conventional cell."]}, "run_times": {"relaxation_and_ground_state": ["The learned potential PET-MAD, first guess at the structure, which DFT may not use (8 atoms): 11 s on 4 vCPUs (AMD EPYC).", "r²SCAN+rVV10 single point (8 atoms, 80 k-points, spin-polarised): 10 s on 4 vCPUs (Intel Xeon).", "r²SCAN+rVV10 relaxation (8 atoms, 80 k-points, 8 steps): 15 s on 4 vCPUs (Intel Xeon).", "r²SCAN+rVV10 relaxation (8 atoms, 392 k-points, 2 steps): 6 s on 16 vCPUs (Intel Xeon).", "r²SCAN+rVV10 single point with band energies (8 atoms, 96 k-points, bands at 178 k-points): 8 s on 16 vCPUs (Intel Xeon).", "r²SCAN+rVV10 single point with band energies, 2 runs (8 atoms, 96 k-points): 8 s (bands at 22 k-points) and 9 s (bands at 41 k-points) on 4 vCPUs (Intel Xeon).", "Together these used 7.3 vCPU-minutes."]}}